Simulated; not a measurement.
{"formula": "Rb3KAg2As2", "space_group": "Pm", "property": "band gap", "method": {"name": "HSE06, without phonons or spin–orbit coupling, but for the values that name the coupling", "program": "dft", "known_error": "In our tests on 80 compounds of Cu or Ag, HSE06 missed the measured gap by 0.35 eV on average, and was usually too narrow."}, "notes": ["Coordinates of k are in the reciprocal axes of the conventional cell."], "structure": {"cell": {"a": 6.427, "b": 6.079, "c": 6.617, "beta": 104.26}, "sites": [["Rb", "1a", 0, 0, 0], ["Rb", "1a", 0.3469, 0, 0.6625], ["Rb", "1b", 0.0722, 0.5, 0.369], ["K", "1b", 0.7262, 0.5, 0.7033], ["Ag", "2c", 0.5369, 0.2498, 0.1874], ["As", "1a", 0.7866, 0, 0.4446], ["As", "1b", 0.2929, 0.5, 0.926]], "relaxed_in": "r²SCAN+rVV10", "starting_structure": "a calculated one from the Open Quantum Materials Database"}, "values": {"band_gap_eV": 1.81, "gap_type": "direct", "valence_top_at": "Γ", "conduction_bottom_at": "Γ", "least_direct_gap_eV": 1.81, "band_gap_with_spin_orbit_eV": 1.8}, "ground_state": {"method": "r²SCAN+rVV10", "program": "dft", "energy_above_hull_meV_per_atom": 3, "band_gap_eV": 1.45, "magnetic_order": "none"}, "notes_on_the_results": {"notes": ["The valence bands are as high at the zone-boundary point k = (0.5, 0, −0.5), to within 0.01 eV.", "The gap with spin–orbit coupling is HSE06's, less the 0.01 eV that the coupling takes from the gap in r²SCAN on this structure."]}, "run_times": {"this_property": ["HSE06 single point with band energies (8 atoms, 72 k-points, bands at 4 k-points): 36 s on 16 vCPUs (Intel Xeon).", "r²SCAN single point, 2 runs (8 atoms): 12 s (36 k-points) and 31 s (150 k-points) on 4 vCPUs (Intel Xeon).", "r²SCAN single point with band energies, 2 runs (8 atoms, 36 k-points): 16 s (bands at 10 k-points) and 39 s (bands at 99 k-points) on 4 vCPUs (Intel Xeon).", "r²SCAN+SOC single point with band energies (8 atoms, 36 k-points, with a search for the band edges over many further k-points): 21 s on 16 vCPUs (AMD EPYC).", "Together these used 22 vCPU-minutes.", "Of these, the runs added for a study of the band edges with spin–orbit coupling (methods run: r²SCAN, r²SCAN+SOC) used 12 vCPU-minutes.", "A calculation may also rest on runs that weren't added for it."]}}